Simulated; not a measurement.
{"formula": "LiCaGe", "space_group": "Pnma", "property": "optical response and colour of a metal", "method": {"name": "r²SCAN", "program": "dft", "known_error": "In our tests on 21 metals, its reflectance near 633 nm missed the measured one by 4 percentage points in the median, but by 19 to 28 in copper, TiN and AuAl₂, and in an earlier test by 38 in VN."}, "notes": ["The spectrum is that of independent particles, without local fields or spin–orbit coupling. The free electrons' damping isn't calculated, but taken as 0.1 eV. The transitions between bands are smeared by 0.1 eV, and their lifetimes, which would smooth peaks and dips, are left out.", "A reflectance is a flat surface's at normal incidence, and the colour is that of its mirror reflection in daylight. They and ε are means over polarisations. The film is free-standing and has that mean ε, and the sunlight is AM1.5G. The sphere is far smaller than the wavelength, and a value for a range is a mean over photon energy. The dip is the lowest clear local minimum from 390 to 750 nm, and its place is only rough.", "The lowest plasmon is taken as the first energy at which ε₁ rises through zero with an ε₂ under 2, or under 5 if that zero is sharp. The strongest peak of energy loss can lie far higher. Over 8 eV ε₁ often grazes zero, so the plasmon can be many eV wide, and another zero could have counted. Its energy hasn't been tested against measurement."], "caution": "The crystal's structure or ground state is in some doubt; see the notes after the results.", "structure": {"cell": {"a": 7.227, "b": 4.497, "c": 7.936}, "sites": [["Li", "4c", 0.1722, 0.25, 0.0775], ["Ca", "4c", 0.0041, 0.25, 0.7056], ["Ge", "4c", 0.2914, 0.25, 0.4081]], "relaxed_in": "r²SCAN", "starting_structure": "a calculated one from the Materials Cloud three-dimensional crystals database, as copied in the data set Massive Atomic Diversity"}, "values": {"unscreened_plasma_energy_of_free_electrons_eV": 2.89, "least_unscreened_plasma_energy_over_polarisations_eV": 2.2, "polarisation_of_plasmon_and_onset": "along b", "lowest_plasmon_eV": 12.95, "interband_onset_eV": null, "reflectance_percent": {"450 nm": 43, "550 nm": 28, "633 nm": 31, "650 nm": 31}, "permittivity_at_633_nm": {"ε1": 2.0, "ε2": 5.2}, "dip_in_reflectance": {"wavelength_nm": 530, "reflectance_percent": 27}, "interband_ε2": {"0.5 eV": 39, "0.75 eV": 28, "1 eV": 20, "1.25 eV": 16, "1.5 eV": 9.8, "2 eV": 5.3, "3 eV": 9.5, "5 eV": 6.5}, "colour_CIELAB": {"L*": 61, "a*": 8, "b*": -17, "C*": 18}, "sunlight_absorbed_by_an_opaque_piece_percent": 52, "daylight_through_a_10_nm_film_percent": 57, "width_of_hyperbolic_range_eV": 0.0, "absorption_of_a_small_sphere_in_water_um2_per_um3": {"400 to 700 nm": 20, "700 to 1350 nm": 13}, "mean_interband_ε2_from_800_to_2500_nm": 21}, "ground_state": {"method": "r²SCAN", "program": "dft", "energy_above_hull_meV_per_atom": 70, "magnetic_order": "none"}, "notes_on_the_results": {"notes": ["The free electrons' plasma energy is 2.89 eV (2.2 along a, 3.9 along b and 2.3 along c). The plasmon is given for light polarised along b, where the crystal conducts best. That polarisation's ε₁ first rises through zero at 1.94 eV, but with an ε₂ of 4.0 that is too damped to count as a plasmon. With such a loss a zero counts only if its width is under a fifth of its energy, and this one's width is 1.09 eV. The lowest zero that is sharp, or has little loss, is the plasmon at 12.95 eV. By axis, the lowest plasmons are: 2.32 eV along a, none under 8 eV (a zero at 1.94 eV is too damped) along b and 1.63 eV along c.", "Up to 8 eV, the mean ε₂ of the transitions between bands has local peaks of 13 at 2.7 eV and 8.1 at 4.2 eV. For light polarised along b, the ε₂ of the transitions between bands is already over 1 at 0.3 eV, the lowest energy that is looked at, so no onset is given. A clear window, in which it stays under 1 just above the plasmon, is looked for only where the plasmon lies under 5 eV.", "At 633 nm, by axis, ε is −0.96 + 7.0i along a, 0.11 + 3.9i along b and 6.8 + 4.6i along c. Depending on the polarisation, it reflects 40% along a, 27% along b and 25% along c, a contrast of 14 points by the unrounded values.", "Between 0.5 and 5 eV, a small sphere of it in water absorbs with its most prominent peak at 1.78 eV, where its cross-section for each volume is 25 μm² per μm³ and ε is −1.5 + 4.2i for the polarisation that absorbs most. By 5 eV that cross-section has risen further, to 74. The sphere's plasmon needs ε₁ near −3.5 and a small ε₂.", "From 4.10 eV to 4.87 eV, ε₁ is negative for one polarisation and positive for another, and that is the widest of several such stretches. But to count as hyperbolic it has to be larger in size than ε₂ in both, and no such range is 0.05 eV wide. Within that stretch it comes nearest at 4.40 eV, where ε is −1.9 + 7.2i along a, 2.0 + 7.6i along b and −0.99 + 7.2i along c.", "The remaining notes are on the crystal's structure and ground state.", "Another structure of this formula, one built by analogy with a form of LiCaSn, in space group P-6m2, lies 41 meV per atom below the crystal."]}, "run_times": {"this_property": ["r²SCAN single point with independent-particle optics (12 atoms, 224 k-points, 94 empty bands): 32 min on 4 vCPUs (AMD EPYC)."]}}